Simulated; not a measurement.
{"formula": "CaPdAl3", "space_group": "I4mm", "property": "relaxed structure and formation energy", "method": {"name": "r²SCAN", "program": "dft", "known_error": "On alloys and other crystals with few anions or none in our tests, it missed measured formation enthalpies by 0.05 eV per atom and volumes by 1.5% on average. Its competing phases and elements may have used any of our builds. Put on one zero, their energies agreed within 0.13 meV per atom in nine of ten, but about one magnetic run in fifty ended in another state."}, "notes": ["A learned potential took the relaxation's first steps, and DFT finished it. No distortion of lower symmetry was looked for, except any that an order of spins or orbitals brings, so the crystal may be unstable against one.", "The hull is built from a list of measured and predicted phases of these elements, in the same method. Most of those were relaxed by a learned potential and then loosely by DFT, which in a few left the potential's cell as it was.", "In our tests the cohesive energies of 22 transition metals missed by 0.4 eV per atom on average, and a compound carries its elements' errors in proportion.", "The states at the Fermi level are averaged over about 0.1 eV.", "A label such as Al1 counts that element's sites, in the structure's order.", "The formation energy is relative to fcc Ca, fcc Pd (ferromagnetic in r²SCAN, unlike the real metal; the moments lower that metal by about 10 meV per Pd atom) and fcc Al.", "Our list of phases has no other structure of this formula, so none was compared."], "structure": {"cell": {"a": 4.217, "c": 11.055}, "sites": [["Ca", "2a", 0, 0, 0], ["Pd", "2a", 0, 0, 0.3795], ["Al", "2a", 0, 0, 0.6035], ["Al", "4b", 0, 0.5, 0.2555]], "relaxed_in": "r²SCAN", "before_relaxation": {"source": "a calculated one from the Open Quantum Materials Database", "space_group": "I4mm", "cell": {"a": 4.2, "c": 11.226}, "sites": [["Ca", "2a", 0, 0, 0], ["Pd", "2a", 0, 0, 0.3824], ["Al", "2a", 0, 0, 0.6045], ["Al", "4b", 0, 0.5, 0.2559]]}}, "values": {"formation_energy_eV_per_atom": -0.577, "energy_above_hull_meV_per_atom": 64, "cohesive_energy_eV_per_atom": 3.97, "band_gap_eV": 0.0, "states_at_fermi_level_per_eV_per_atom": 0.39, "unenhanced_sommerfeld_coefficient_mJ_per_K2_per_mol_of_atoms": 0.92, "density_g_per_cm3": 3.84, "volume_Å3_per_atom": 19.65, "magnetic_order": "none", "dimensions_of_bonding": 3, "is_polar": true, "nearest_neighbours_Å": {"Pd–Al": 2.48, "Ca–Al": 3.19}, "neighbours": {"Ca": "12 Al (4 at 3.19, 4 at 3.43 and 4 at 3.52 Å) and 4 Pd at 3.27 Å", "Pd": "5 Al (1 at 2.48 and 4 at 2.51 Å) and 4 Ca at 3.27 Å", "Al1": "1 Pd at 2.48 Å, 4 Al at 2.70 Å and 4 Ca at 3.19 Å", "Al2": "2 Pd at 2.51 Å, 6 Al (2 at 2.70 and 4 at 2.98 Å) and 4 Ca (2 at 3.43 and 2 at 3.52 Å) [distorted cuboctahedron]"}, "lowest_mixture_of_other_formulas": [{"formula": "Ca2Pd3Al9", "space_group": "Cmcm", "share_of_atoms": 0.7, "formation_energy_eV_per_atom": -0.659, "structure_is_by_analogy": true}, {"formula": "Ca2PdAl3", "space_group": "P6_3/mmc", "share_of_atoms": 0.3, "formation_energy_eV_per_atom": -0.598, "structure_is_from": "Alexandria"}], "energy_above_that_mixture_meV_per_atom": 64}, "notes_on_the_results": {"notes": ["No moments survive from a start with parallel spins."]}, "run_times": {"relaxation_and_ground_state": ["The learned potential PET-MAD, first guess at the structure, which DFT may not use (5 atoms): 13 s on 4 vCPUs (Intel Xeon).", "r²SCAN single point, 4 runs (5 atoms): from 4 s (400 k-points, light settings) to 13 s (864 k-points) on 4 vCPUs, summing to 32 s.", "r²SCAN relaxation, 2 runs (5 atoms, 5 steps): 12 s (400 k-points) and 14 s (864 k-points) on 4 vCPUs (AMD EPYC).", "r²SCAN single point with band energies (5 atoms, 512 k-points, bands at 187 k-points): 12 s on 4 vCPUs (Intel Xeon).", "Together these used 5.5 vCPU-minutes."]}}